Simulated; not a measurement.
{"material": "amorphous Ta₀.₆Hf₀.₄O₂.₃ on Si", "family": "amorphous insulators on silicon, germanium and other cubic channels", "design": {"channel": "Si", "host": "Ta", "guest": "Hf", "share": 0.4, "nitrogen": 0}, "what": "one cell of amorphous Ta₀.₆Hf₀.₄O₂.₃", "formula": "Hf12Ta18O69", "method": "Quenched from the melt with the learned potential PET-MAD, which also gave the vibrations, and relaxed with its cell in r²SCAN (our DFT code). The gap with vibrations is from one snapshot, so its difference from the gap at rest is noisy. A gap is at Γ. It passes over one filled level for every 20 anions, and up to as many empty ones that are spread over fewer than ten atoms. The optical permittivity is from r²SCAN in VASP.", "check_against_measurements": {"summary": "This method failed its check, against internal photoemission from one group on 12 channels and photoemission from seven groups on silicon. Between channels, a change in the insulator's conduction edge over the channel's valence edge was 0.68 eV off (root mean square), where 0.5 was allowed and predicting no change gives 0.70. A change of insulator was 0.69 eV off for electrons, against 0.64, and 0.87 for holes, against 0.92. Without silica, both were about twice as far off as predicting no change. Against internal photoemission, the conduction edges of insulators other than silica lay 0.5 eV too low on silicon, on average, and 0.5 eV too high on germanium. Barriers for holes were 0.7 eV too high on average, and Al₂O₃'s and HfO₂'s on silicon 0.9 to 2.3 eV too high. Nine of the alloy channels weren't compared, SiGe among them. The channel's gap, which the barrier for electrons subtracts, is unchecked, as are the density, the permittivity and the bonds.", "properties": {}}, "caveats": ["By our own rule, a cell is partly crystallised if its cations' strongest Bragg peak is over half a perfect crystal's. Glassy ones have 0.15 to 0.4 of it, and some lie between.", "The hybrid's gaps of these glasses can miss those of real films by about 2 eV either way. Silica's is 9.9 eV against a measured 8.9 (Afanas'ev and Stesmans, 2000)."], "quench_ps": 14.1, "partly_crystallised": false, "density_g_cm3": 7.232, "optical_permittivity_zz": 3.94, "gap_ev": {"r2scan": 4.234, "hse06": 5.319, "dielectric_dependent_pbe0": 6.121, "dielectric_dependent_pbe0_with_vibrations": 5.712}, "cations": {"Hf": {"anions_around": 6.167, "median_bond_angstrom": 2.094}, "Ta": {"anions_around": 5.333, "median_bond_angstrom": 1.936}}, "largest_force_left_ev_angstrom": 0.059, "structure_from_learned_potential": {"lattice_angstrom": [[11.45, 0.0, 0.0], [0.0, 11.45, 0.0], [0.0, 0.0, 11.45]], "sites_fractional": [["Hf", 0.2388, 0.8465, 0.4992], ["O", 0.4932, 0.3333, 0.0886], ["O", 0.0712, 0.8431, 0.597], ["O", 0.1196, 0.6632, 0.1588], ["Hf", 0.3315, 0.4225, 0.0833], ["Ta", 0.5555, 0.865, 0.5387], ["Ta", 0.5676, 0.071, 0.792], ["Ta", 0.8459, 0.2057, 0.9453], ["O", 0.6562, 0.537, 0.9877], ["O", 0.6749, 0.6251, 0.3455], ["O", 0.8214, 0.5576, 0.832], ["Ta", 0.0039, 0.4276, 0.4476], ["O", 0.6898, 0.123, 0.687], ["O", 0.8104, 0.4772, 0.1748], ["O", 0.4058, 0.7902, 0.5581], ["Ta", 0.3422, 0.0197, 0.2361], ["Ta", 0.3773, 0.6181, 0.6376], ["O", 0.4617, 0.6418, 0.7697], ["Hf", 0.5912, 0.371, 0.9501], ["O", 0.6108, 0.3738, 0.3484], ["O", 0.1929, 0.199, 0.433], ["O", 0.7046, 0.5334, 0.619], ["O", 0.3388, 0.3188, 0.2426], ["O", 0.7634, 0.2182, 0.4315], ["O", 0.2949, 0.0079, 0.585], ["Hf", 0.5029, 0.2589, 0.2564], ["O", 0.9201, 0.1088, 0.5925], ["O", 0.1649, 0.4284, 0.376], ["Ta", 0.7448, 0.6579, 0.719], ["Hf", 0.054, 0.6754, 0.6673], ["Hf", 0.3566, 0.3239, 0.7434], ["O", 0.8299, 0.9626, 0.4543], ["O", 0.0665, 0.3297, 0.7935], ["O", 0.1953, 0.5195, 0.9855], ["Hf", 0.1597, 0.2698, 0.2733], ["Hf", 0.8483, 0.6138, 0.2923], ["O", 0.532, 0.9463, 0.6964], ["Ta", 0.2766, 0.8753, 0.961], ["O", 0.1642, 0.3438, 0.1139], ["O", 0.3058, 0.478, 0.6821], ["Ta", 0.1812, 0.5881, 0.2896], ["O", 0.3287, 0.9305, 0.3702], ["O", 0.8105, 0.0716, 0.0296], ["O", 0.5607, 0.7063, 0.1076], ["O", 0.2606, 0.0373, 0.9435], ["O", 0.6165, 0.0147, 0.4971], ["Ta", 0.1103, 0.36, 0.9482], ["O", 0.6471, 0.1957, 0.9244], ["O", 0.7936, 0.7557, 0.21], ["O", 0.4148, 0.2752, 0.5779], ["O", 0.011, 0.5513, 0.3122], ["O", 0.4767, 0.1029, 0.1625], ["Ta", 0.6345, 0.7802, 0.2318], ["O", 0.9107, 0.6665, 0.035], ["O", 0.4177, 0.1406, 0.7837], ["Ta", 0.0759, 0.6414, 0.9964], ["Hf", 0.6297, 0.5095, 0.4624], ["O", 0.9956, 0.2415, 0.0008], ["O", 0.2757, 0.3254, 0.912], ["O", 0.6539, 0.7174, 0.8469], ["O", 0.2098, 0.1084, 0.2174], ["O", 0.7807, 0.3586, 0.9723], ["O", 0.084, 0.0602, 0.7585], ["O", 0.642, 0.9322, 0.1778], ["O", 0.2218, 0.7033, 0.3913], ["O", 0.5595, 0.8194, 0.3761], ["Ta", 0.523, 0.6595, 0.9415], ["O", 0.0194, 0.3078, 0.555], ["Hf", 0.7908, 0.3227, 0.2877], ["Hf", 0.6376, 0.0704, 0.0759], ["O", 0.8297, 0.4583, 0.4124], ["Ta", 0.3241, 0.1585, 0.5122], ["O", 0.6619, 0.7642, 0.601], ["Ta", 0.7615, 0.0961, 0.5348], ["O", 0.5769, 0.9866, 0.9319], ["O", 0.9152, 0.7281, 0.418], ["O", 0.4741, 0.5583, 0.516], ["Ta", 0.8251, 0.529, 0.9965], ["O", 0.8835, 0.731, 0.6768], ["O", 0.9737, 0.3034, 0.3061], ["Ta", 0.0273, 0.1969, 0.6885], ["O", 0.2208, 0.2082, 0.6712], ["O", 0.4427, 0.5174, 0.9723], ["O", 0.988, 0.473, 0.9841], ["O", 0.6825, 0.2194, 0.1888], ["O", 0.8885, 0.1933, 0.7925], ["O", 0.2752, 0.8753, 0.7929], ["O", 0.0227, 0.5434, 0.5603], ["Hf", 0.2557, 0.0453, 0.767], ["O", 0.4077, 0.7721, 0.9541], ["O", 0.1351, 0.799, 0.9818], ["Ta", 0.9636, 0.8697, 0.47], ["O", 0.3149, 0.5441, 0.2068], ["O", 0.3287, 0.9033, 0.1263], ["O", 0.5149, 0.3633, 0.8007], ["O", 0.07, 0.6406, 0.8294], ["O", 0.4217, 0.144, 0.3742], ["O", 0.0914, 0.9142, 0.3887], ["O", 0.226, 0.6928, 0.6198]]}, "structure_after_r2scan": {"lattice_angstrom": [[11.269, -0.267, 0.169], [-0.267, 11.822, -0.039], [0.169, -0.039, 11.216]], "sites_fractional": [["Hf", 0.2383, 0.842, 0.5041], ["O", 0.4958, 0.3353, 0.0873], ["O", 0.0837, 0.8324, 0.6125], ["O", 0.1521, 0.669, 0.1634], ["Hf", 0.3334, 0.4151, 0.0874], ["Ta", 0.5573, 0.8671, 0.5418], ["Ta", 0.5595, 0.0787, 0.7905], ["Ta", 0.8316, 0.2112, 0.9388], ["O", 0.6597, 0.5406, 0.9738], ["O", 0.6804, 0.6183, 0.326], ["O", 0.8424, 0.5951, 0.8317], ["Ta", 0.9989, 0.4348, 0.4515], ["O", 0.6883, 0.1264, 0.6791], ["O", 0.8075, 0.4693, 0.1659], ["O", 0.4065, 0.7892, 0.5616], ["Ta", 0.3346, 0.0246, 0.236], ["Ta", 0.3784, 0.6126, 0.6313], ["O", 0.4646, 0.636, 0.7644], ["Hf", 0.5896, 0.3771, 0.9403], ["O", 0.6125, 0.3706, 0.3484], ["O", 0.1876, 0.1973, 0.4419], ["O", 0.7041, 0.5519, 0.6188], ["O", 0.3376, 0.3157, 0.2482], ["O", 0.7647, 0.2073, 0.4197], ["O", 0.2908, 0.0067, 0.5886], ["Hf", 0.5035, 0.2598, 0.2527], ["O", 0.9264, 0.1169, 0.5799], ["O", 0.1639, 0.4301, 0.3801], ["Ta", 0.7457, 0.6734, 0.7167], ["Hf", 0.0556, 0.6727, 0.6813], ["Hf", 0.3547, 0.3238, 0.7398], ["O", 0.8318, 0.9477, 0.4781], ["O", 0.0746, 0.3242, 0.7955], ["O", 0.199, 0.5139, 0.9996], ["Hf", 0.1558, 0.2672, 0.2821], ["Hf", 0.8584, 0.6215, 0.2671], ["O", 0.5242, 0.956, 0.6931], ["Ta", 0.2711, 0.8718, 0.965], ["O", 0.1625, 0.3343, 0.1165], ["O", 0.3105, 0.4705, 0.6745], ["Ta", 0.1939, 0.5859, 0.296], ["O", 0.3235, 0.9345, 0.371], ["O", 0.8034, 0.0742, 0.0156], ["O", 0.5612, 0.7047, 0.1034], ["O", 0.2477, 0.0296, 0.9512], ["O", 0.616, 0.0117, 0.4853], ["Ta", 0.107, 0.363, 0.9529], ["O", 0.642, 0.2009, 0.9209], ["O", 0.7988, 0.77, 0.2072], ["O", 0.4186, 0.2675, 0.5746], ["O", 0.0168, 0.5539, 0.3085], ["O", 0.4712, 0.1091, 0.1553], ["Ta", 0.6379, 0.7819, 0.2284], ["O", 0.923, 0.6441, 0.0768], ["O", 0.41, 0.1428, 0.7868], ["Ta", 0.0877, 0.6354, 0.0103], ["Hf", 0.6392, 0.5114, 0.4528], ["O", 0.9754, 0.259, 0.0084], ["O", 0.2773, 0.3292, 0.9137], ["O", 0.652, 0.7242, 0.8503], ["O", 0.2019, 0.108, 0.2224], ["O", 0.7783, 0.3701, 0.9459], ["O", 0.0718, 0.0615, 0.7588], ["O", 0.6329, 0.9314, 0.1768], ["O", 0.2399, 0.6979, 0.3982], ["O", 0.5689, 0.8076, 0.3811], ["Ta", 0.5154, 0.6589, 0.9411], ["O", 0.015, 0.3201, 0.56], ["Hf", 0.7923, 0.3232, 0.284], ["Hf", 0.632, 0.066, 0.0758], ["O", 0.8264, 0.4567, 0.4114], ["Ta", 0.3211, 0.1525, 0.5134], ["O", 0.666, 0.7804, 0.6122], ["Ta", 0.7646, 0.0922, 0.5283], ["O", 0.5638, 0.9923, 0.9295], ["O", 0.9015, 0.7179, 0.4138], ["O", 0.4811, 0.562, 0.5062], ["Ta", 0.8262, 0.5261, 0.9902], ["O", 0.8892, 0.7491, 0.6575], ["O", 0.9732, 0.3076, 0.3075], ["Ta", 0.0317, 0.1973, 0.6836], ["O", 0.2203, 0.2035, 0.6727], ["O", 0.4455, 0.5111, 0.9699], ["O", 0.9911, 0.48, 0.9643], ["O", 0.6842, 0.2203, 0.1797], ["O", 0.8866, 0.1968, 0.7869], ["O", 0.2723, 0.8786, 0.7943], ["O", 0.0147, 0.5492, 0.566], ["Hf", 0.2438, 0.0425, 0.7745], ["O", 0.3904, 0.7557, 0.9555], ["O", 0.1254, 0.7998, 0.9959], ["Ta", 0.9518, 0.8449, 0.4948], ["O", 0.3269, 0.5352, 0.2125], ["O", 0.333, 0.9079, 0.1254], ["O", 0.5185, 0.3623, 0.7884], ["O", 0.0952, 0.6469, 0.8422], ["O", 0.4184, 0.1416, 0.3689], ["O", 0.0843, 0.8898, 0.4059], ["O", 0.2257, 0.6785, 0.6247]]}, "run_times": ["r²SCAN and HSE06 on the channel's crystal in our DFT code (8 atoms): 26 s on 16 vCPUs (Intel Xeon).", "melt, quench and vibrations of the glass with PET-MAD, 6 runs (99 atoms): 2,014 to 2,420 s each on 4 vCPUs (AMD EPYC).", "r²SCAN relaxation of the glass in our DFT code, 6 runs (99 atoms): 110 to 450 s each on 16 vCPUs (AMD EPYC, Intel Xeon).", "levels of the glass in our DFT code, once with HSE06 and twice with dielectric-dependent PBE0, 6 runs (99 atoms): 310 to 580 s each on 16 vCPUs (AMD EPYC, Intel Xeon).", "melt and quench of the insulator on the channel with PET-MAD, 10 runs (213 atoms): 583 to 1,486 s each on 16 vCPUs (AMD EPYC, Intel Xeon).", "r²SCAN relaxation of the stack in our DFT code, 10 runs (213 atoms): 142 to 444 s each on 16 vCPUs (AMD EPYC, Intel Xeon)."]}